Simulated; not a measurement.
{"series": "Ge adatoms on free-standing monolayers", "what_changes": "the monolayer", "about": "These values are gathered from the members' own records, and the series may have further members that aren't given here. A pair of members is compared in the methods that have both. The methods disagree on it if two put it in opposite orders, each by more than any stated margin, and it's otherwise too close to tell if one is within that margin. Signs are counted likewise. A percentage is null where the mean size is within the margin. Agreement between methods doesn't show that they're right.", "quantities": [{"quantity": "barrier for hopping, in the easiest direction, in eV", "methods_and_checks": ["Plane-wave PAW in the DFT code. Sites and paths were searched on a learned potential that was corrected to each member's first method, and were converged in every semilocal one, while any hybrid's values are single points. A barrier for hopping is the highest saddle on the lowest route that was found from the adatom's lowest site to a copy of it, less that site's energy. On flat faces, mostly of metals, r²SCAN+rVV10's barriers have a median error of 26% against 87 measurements, which misses our mark of 20%. Only 9 of them weren't on metals."], "members": [{"member": "graphene", "r²SCAN+rVV10": 0.01, "rev-vdW-DF2": 0.008, "PBEsol": 0.042}, {"member": "monolayer 1T-HfSe₂", "note": "Its own record lists a doubt.", "r²SCAN+rVV10": 0.602, "rev-vdW-DF2": 0.519, "PBEsol": 0.582, "HSE06": 0.694}, {"member": "monolayer 1T-HfS₂", "note": "Its own record lists a doubt.", "r²SCAN+rVV10": 0.478, "rev-vdW-DF2": 0.483, "PBEsol": 0.544, "HSE06": 0.479}, {"member": "monolayer 1T-PtSe₂", "note": "Its own record lists a doubt.", "r²SCAN+rVV10": 0.699, "rev-vdW-DF2": 0.675, "PBEsol": 0.745, "HSE06": 0.875}, {"member": "monolayer 1T-PtS₂", "note": "Its own record lists a doubt.", "r²SCAN+rVV10": 0.112, "rev-vdW-DF2": 0.115, "PBEsol": 0.164, "HSE06": 0.087}, {"member": "monolayer 1T-SnS₂", "note": "Its own record lists a doubt.", "r²SCAN+rVV10": 0.307, "rev-vdW-DF2": 0.354, "PBEsol": 0.397, "HSE06": 0.328}, {"member": "monolayer 1T-ZrS₂", "note": "Its own record lists a doubt.", "r²SCAN+rVV10": 0.534, "rev-vdW-DF2": 0.503, "PBEsol": 0.561, "HSE06": 0.539}, {"member": "monolayer MoSe₂", "note": "Its own record lists a doubt.", "r²SCAN+rVV10": 0.214, "rev-vdW-DF2": 0.159, "HSE06": 0.198}, {"member": "monolayer MoS₂", "note": "Its own record lists a doubt.", "r²SCAN+rVV10": 0.249, "HSE06": 0.228}, {"member": "monolayer MoTe₂", "note": "Its own record lists a doubt.", "r²SCAN+rVV10": 0.135, "rev-vdW-DF2": 0.09, "PBEsol": 0.071, "HSE06": 0.109}, {"member": "monolayer WSe₂", "r²SCAN+rVV10": 0.376, "rev-vdW-DF2": 0.29, "HSE06": 0.373}, {"member": "monolayer WS₂", "r²SCAN+rVV10": 0.429, "rev-vdW-DF2": 0.337, "HSE06": 0.423}, {"member": "monolayer h-BN", "note": "Its own record lists a doubt.", "r²SCAN+rVV10": 0.342, "rev-vdW-DF2": 0.32, "PBEsol": 0.432, "HSE06": 0.284}], "agreement": {"margin": 0.02, "all methods": {"on_each_member's_sign": {"agree": 12, "disagree": 0, "too_close_to_tell": 1}, "on_each_pair's_order": {"agree": 69, "disagree": 4, "too_close_to_tell": 4}}, "rev-vdW-DF2 against r²SCAN+rVV10": {"on_each_member's_sign": {"agree": 11, "disagree": 0, "too_close_to_tell": 1}, "on_each_pair's_order": {"agree": 58, "disagree": 4, "too_close_to_tell": 4}, "mean_difference": -0.0321, "mean_absolute_difference_as_percent_of_the_mean_size": 11.7, "mean_absolute_difference_in_changes_between_members_as_percent_of_their_mean_size": 19.9}, "HSE06 against r²SCAN+rVV10": {"on_each_member's_sign": {"agree": 12, "disagree": 0}, "on_each_pair's_order": {"agree": 65, "disagree": 1}, "mean_difference": 0.0117, "mean_absolute_difference_as_percent_of_the_mean_size": 10.1, "mean_absolute_difference_in_changes_between_members_as_percent_of_their_mean_size": 28.7}, "PBEsol against r²SCAN+rVV10": {"on_each_member's_sign": {"agree": 8, "disagree": 0, "too_close_to_tell": 1}, "on_each_pair's_order": {"agree": 34, "disagree": 1, "too_close_to_tell": 1}, "mean_difference": 0.0354, "mean_absolute_difference_as_percent_of_the_mean_size": 15.1, "mean_absolute_difference_in_changes_between_members_as_percent_of_their_mean_size": 20.1}}}, {"quantity": "adsorption energy, in eV", "methods_and_checks": ["Plane-wave PAW in the DFT code. Sites and paths were searched on a learned potential that was corrected to each member's first method, and were converged in every semilocal one, while any hybrid's values are single points. An adsorption energy is from the clean slab and the free atom, and is negative where the atom binds. Against 26 measured adsorption energies of metal atoms, nearly all on metals, r²SCAN+rVV10's median error is 26% (0.53 eV; always guessing the measured median gives 15%), and it binds too strongly in 21. That misses our mark of 10%."], "members": [{"member": "graphene", "r²SCAN+rVV10": -0.499, "rev-vdW-DF2": -0.564, "PBEsol": -0.632}, {"member": "monolayer 1T-HfSe₂", "note": "Its own record lists a doubt.", "r²SCAN+rVV10": -2.128, "rev-vdW-DF2": -2.424, "PBEsol": -2.91, "HSE06+D3(BJ)": -2.196}, {"member": "monolayer 1T-HfS₂", "note": "Its own record lists a doubt.", "r²SCAN+rVV10": -2.024, "rev-vdW-DF2": -2.409, "PBEsol": -2.869, "HSE06+D3(BJ)": -1.911}, {"member": "monolayer 1T-PtSe₂", "note": "Its own record lists a doubt.", "r²SCAN+rVV10": -2.315, "rev-vdW-DF2": -2.417, "PBEsol": -2.658, "HSE06+D3(BJ)": -2.503}, {"member": "monolayer 1T-PtS₂", "note": "Its own record lists a doubt.", "r²SCAN+rVV10": -1.843, "rev-vdW-DF2": -1.998, "PBEsol": -2.218, "HSE06+D3(BJ)": -1.782}, {"member": "monolayer 1T-SnS₂", "note": "Its own record lists a doubt.", "r²SCAN+rVV10": -2.4, "rev-vdW-DF2": -2.956, "PBEsol": -3.112, "HSE06+D3(BJ)": -2.286}, {"member": "monolayer 1T-ZrS₂", "note": "Its own record lists a doubt.", "r²SCAN+rVV10": -2.529, "rev-vdW-DF2": -2.86, "PBEsol": -3.298, "HSE06+D3(BJ)": -2.37}, {"member": "monolayer MoSe₂", "note": "Its own record lists a doubt.", "r²SCAN+rVV10": -1.239, "rev-vdW-DF2": -1.226, "PBEsol": -1.329, "HSE06+D3(BJ)": -1.37}, {"member": "monolayer MoS₂", "note": "Its own record lists a doubt.", "r²SCAN+rVV10": -1.347, "rev-vdW-DF2": -1.347, "PBEsol": -1.444, "HSE06+D3(BJ)": -1.444}, {"member": "monolayer MoTe₂", "note": "Its own record lists a doubt.", "r²SCAN+rVV10": -1.326, "rev-vdW-DF2": -1.287, "PBEsol": -1.47, "HSE06+D3(BJ)": -1.485}, {"member": "monolayer WSe₂", "r²SCAN+rVV10": -1.102, "rev-vdW-DF2": -1.088, "PBEsol": -1.154, "HSE06+D3(BJ)": -1.248}, {"member": "monolayer WS₂", "r²SCAN+rVV10": -1.164, "rev-vdW-DF2": -1.166, "PBEsol": -1.22, "HSE06+D3(BJ)": -1.278}, {"member": "monolayer h-BN", "note": "Its own record lists a doubt.", "r²SCAN+rVV10": -0.662, "rev-vdW-DF2": -0.641, "PBEsol": -0.689, "HSE06+D3(BJ)": -0.663}], "agreement": {"margin": 0.02, "all methods": {"on_each_member's_sign": {"agree": 13, "disagree": 0}, "on_each_pair's_order": {"agree": 71, "disagree": 6, "too_close_to_tell": 1}}, "rev-vdW-DF2 against r²SCAN+rVV10": {"on_each_member's_sign": {"agree": 13, "disagree": 0}, "on_each_pair's_order": {"agree": 74, "disagree": 1, "too_close_to_tell": 3}, "mean_difference": -0.139, "mean_absolute_difference_as_percent_of_the_mean_size": 9.6, "mean_absolute_difference_in_changes_between_members_as_percent_of_their_mean_size": 27.1}, "PBEsol against r²SCAN+rVV10": {"on_each_member's_sign": {"agree": 13, "disagree": 0}, "on_each_pair's_order": {"agree": 75, "disagree": 3}, "mean_difference": -0.34, "mean_absolute_difference_as_percent_of_the_mean_size": 21.5, "mean_absolute_difference_in_changes_between_members_as_percent_of_their_mean_size": 45.7}, "HSE06+D3(BJ) against r²SCAN+rVV10": {"on_each_member's_sign": {"agree": 12, "disagree": 0}, "on_each_pair's_order": {"agree": 63, "disagree": 3}, "mean_difference": -0.0381, "mean_absolute_difference_as_percent_of_the_mean_size": 6.7, "mean_absolute_difference_in_changes_between_members_as_percent_of_their_mean_size": 19.9}}}]}